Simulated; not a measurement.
{"formula": "NaAg2AlF8", "space_group": "C2/m", "property": "altermagnetism and spin splitting", "method": {"name": "r²SCAN", "program": "dft", "known_error": "Its classing of a given order agreed with a second analysis for all 137 antiferromagnets in our tests, so it is as sure as the calculated order and structure."}, "notes": ["These values belong to the calculated collinear order, which may well not be the real one, and another order would have others.", "In the calculated order, spins are parallel out to 3.23 Å, and opposed in all of the Ag–Ag pairs at 3.48 Å and in half at 4.90 Å. The real crystal's pattern can be another.", "The remaining notes are on the crystal's structure and ground state.", "r²SCAN can choose the wrong magnetic order, or give one to a crystal that really has none."], "caution": "The crystal's structure or ground state is in some doubt; see the notes after the results.", "values": {"is_altermagnet": false, "largest_spin_moment_within_a_sphere_μB": 0.56}, "structure": {"cell": {"a": 7.07, "b": 6.788, "c": 6.688, "beta": 95.34}, "sites": [["Na", "2a", 0, 0, 0], ["Ag", "4i", 0.4781, 0, 0.7384], ["Al", "2c", 0, 0, 0.5], ["F", "4i", 0.2587, 0, 0.5057], ["F", "4i", 0.3123, 0, 0.0334], ["F", "8j", 0.0114, 0.1813, 0.6991]], "relaxed_in": "r²SCAN", "starting_structure": "a calculated one from the Alexandria database"}, "ground_state": {"method": "r²SCAN", "program": "dft", "energy_above_hull_meV_per_atom": 51, "magnetic_order": "antiferromagnetic"}, "notes_on_the_results": {"notes": ["It isn't an altermagnet, since a translation takes one spin's atoms to the other's, which makes the two spins' bands the same at every k-point. None of the orders that were searched is one.", "The remaining notes are on the crystal's structure and ground state.", "Without a U, the gap in r²SCAN of a compound with moments on an open d shell can be several times too narrow."]}}